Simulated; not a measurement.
{"formula": "Ta4NiAs", "space_group": "I422", "property": "electric field gradients and quadrupole couplings", "method": {"name": "r²SCAN", "program": "our DFT code", "known_error": "In our tests on 74 crystals, 83 quadrupole couplings of various elements lay typically 10% from the measured ones, and within 25% four times in five, though small ones can be far off."}, "notes": ["The gradients are for atoms at rest. Vzz is the tensor's principal value of largest size. A coupling is the size of eQVzz/h, for the isotope's tabulated quadrupole moment Q (Stone, IAEA, INDC(NDS)-0833, 2021).", "Spin–orbit coupling is left out, which can move the gradients at and beside Ta. In our tests it moved some heavy elements' by next to nothing, and Bi's in Bi₂Se₃ by over half.", "The gradient at Ni is less sure than the known error says. In our repeats of gradients over 0.3 × 10²¹ V/m² that passed our other checks, our DFT code's and VASP's sizes differed by over a quarter at 17 of 48 sites of Ni and 12 of 44 of Ir, against 4% of all others."], "caution": "Some of these results are doubtful; see the notes after them.", "structure": {"cell": {"a": 6.203, "c": 4.989}, "sites": [["Ta", "8j", 0.1586, 0.6586, 0.25], ["Ni", "2a", 0, 0, 0], ["As", "2b", 0, 0, 0.5]], "relaxed_in": "r²SCAN", "starting_structure": "a guess, made by putting other elements into another crystal's structure, and relaxing or resizing it with learned potentials"}, "values": {"sites": {"Ta": {"Vzz_1e21_V_per_m2": -19.3, "asymmetry": 1.0, "isotope": "181Ta", "quadrupole_coupling_size_MHz": 1482, "highest_NQR_line_MHz": 284}, "Ni": {"Vzz_1e21_V_per_m2": 4.64, "asymmetry": 0.0, "isotope": "61Ni", "quadrupole_coupling_size_MHz": 18.2, "highest_NQR_line_MHz": 9.08}, "As": {"Vzz_1e21_V_per_m2": 6.08, "asymmetry": 0.0, "Vzz_axis": "along c (towards a neighbouring Ni)", "isotope": "75As", "quadrupole_coupling_size_MHz": 45.7, "highest_NQR_line_MHz": 22.9}}}, "ground_state": {"method": "r²SCAN", "program": "our DFT code", "energy_above_hull_meV_per_atom": 0, "magnetic_order": "none"}, "notes_on_the_results": {"notes": ["By Löwdin's projections, As's p orbital along the axis of Vzz holds 1.22 electrons, and the two across it 1.25 each on average. These counts move charge from anions to cations, so they compare only between sites with like neighbours, and to about 0.03 electron. In our tests an imbalance of under 0.2 electron followed the gradient poorly.", "At Ta and Ni, a coarser mesh of k-points may change the gradient by up to a quarter, or by 0.04 × 10²¹ V/m² where it is small.", "Where the asymmetry is near 1, Vzz's sign and axis say little."]}, "run_times": {"this_property": ["Our DFT code, r²SCAN single point with electric field gradients (6 atoms, 17×17×17 k-mesh): 22 s on 16 vCPUs (AMD EPYC).", "Our DFT code, r²SCAN single point with electric field gradients (6 atoms, 13×13×13 k-mesh): 36 s on 4 vCPUs (AMD EPYC).", "Our DFT code, r²SCAN single point (6 atoms, 10×10×10 k-mesh): 23 s on 4 vCPUs (AMD EPYC).", "Together these used 9.8 vCPU-minutes."]}}